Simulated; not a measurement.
{"formula": "Ba5Zn2Sn", "space_group": "I4/mcm", "property": "relaxed structure and formation energy", "method": {"name": "r²SCAN", "program": "dft", "known_error": "On alloys and other crystals with few anions or none in our tests, it missed measured formation enthalpies by 0.05 eV per atom and volumes by 1.5% on average. Its competing phases and elements may have used any of our builds. Put on one zero, their energies agreed within 0.13 meV per atom in nine of ten, but about one magnetic run in fifty ended in another state."}, "notes": ["The values with spin–orbit coupling rest on a further run, with no atom moved and the spins started along c. All the others leave it out.", "The hull is built from a list of measured and predicted phases of these elements, in the same method. Most of those were relaxed by a learned potential and then loosely by DFT, which in a few left the potential's cell as it was.", "The states at the Fermi level are averaged over about 0.1 eV.", "A label such as Ba1 counts that element's sites, in the structure's order.", "The formation energy is relative to bcc Ba, hcp Zn and grey Sn.", "Our list of phases has no other structure of this formula, so none was compared.", "r²SCAN puts grey tin, the reference for Sn, about 0.1 eV per atom too far below white tin, the metal (against the real difference in Mehl et al., arXiv:2010.07168). So a metal's formation energy can be about 0.1 eV too high for each Sn atom, as our fit to measured intermetallics also finds, with a wide scatter. That changes its energy above the hull only where elemental Sn is a competing phase.", "r²SCAN can give a metal moments that are too large, or that the real one lacks, and can choose the wrong order."], "caution": "Some of these results are doubtful; see the notes after them.", "values": {"formation_energy_eV_per_atom": -0.357, "energy_above_hull_meV_per_atom": 35, "cohesive_energy_eV_per_atom": 2.41, "band_gap_eV": 0.0, "states_at_fermi_level_per_eV_per_atom": 0.67, "unenhanced_sommerfeld_coefficient_mJ_per_K2_per_mol_of_atoms": 1.57, "density_g_per_cm3": 4.66, "volume_Å3_per_atom": 41.66, "magnetic_order": "ferromagnetic", "kind_of_order_is_decided_in_this_method": true, "net_moment_μB_per_formula_unit": 0.73, "formation_energy_with_spin_orbit_eV_per_atom": -0.358, "band_gap_with_spin_orbit_eV": 0.0, "states_at_fermi_level_with_spin_orbit_per_eV_per_atom": 0.67, "dimensions_of_bonding": 3, "is_polar": false, "nearest_neighbours_Å": {"Zn–Zn": 2.54, "Ba–Zn": 3.59, "Ba–Sn": 3.7}, "neighbours": {"Ba1": "4 Zn at 3.64 Å, 8 Ba at 4.09 Å and 2 Sn at 4.25 Å", "Ba2": "3 Zn (2 at 3.59 and 1 at 3.69 Å), 2 Sn at 3.70 Å and 8 Ba at 3.94 to 4.60 Å", "Zn": "1 Zn at 2.54 Å and 8 Ba (4 at 3.59, 2 at 3.64 and 2 at 3.69 Å)", "Sn": "10 Ba (8 at 3.70 and 2 at 4.25 Å)"}, "lowest_mixture_of_other_formulas": [{"formula": "Ba2Zn", "space_group": "I4/mmm", "share_of_atoms": 0.469, "formation_energy_eV_per_atom": -0.149, "structure_is_from": "the Materials Project"}, {"formula": "Ba2Sn", "space_group": "Pnma", "share_of_atoms": 0.375, "formation_energy_eV_per_atom": -0.769, "structure_is_from": "the Materials Project"}, {"formula": "Ba2Zn3", "space_group": "Immm", "share_of_atoms": 0.156, "formation_energy_eV_per_atom": -0.215, "structure_is_from": "Alexandria"}], "energy_above_that_mixture_meV_per_atom": 35}, "structure": {"cell": {"a": 8.854, "c": 17.006}, "sites": [["Ba", "4c", 0, 0, 0], ["Ba", "16l", 0.1804, 0.6804, 0.146], ["Zn", "8h", 0.3986, 0.8986, 0], ["Sn", "4a", 0, 0, 0.25]], "relaxed_in": "r²SCAN", "before_relaxation": {"source": "a calculated one from the Alexandria database", "space_group": "I4/mcm", "cell": {"a": 8.683, "c": 17.95}, "sites": [["Ba", "4c", 0, 0, 0], ["Ba", "16l", 0.181, 0.681, 0.1469], ["Zn", "8h", 0.3953, 0.8953, 0], ["Sn", "4a", 0, 0, 0.25]]}}, "notes_on_the_results": {"notes": ["DFT reaches this structure both by itself and after a learned potential has taken the relaxation's first steps. No distortion of lower symmetry was looked for, except any that an order of spins or orbitals brings, so the crystal may be unstable against one.", "A distortion to a lower symmetry strains the crystal by up to 0.3% and shifts atoms by up to 0.03 Å, which is averaged out in the structure that is given."]}, "run_times": {"relaxation_and_ground_state": ["The learned potential PET-MAD, first guess at the structure, which DFT may not use (16 atoms): 12 s on 4 vCPUs (Intel Xeon).", "r²SCAN single point, 3 runs (16 atoms): from 12 s (75 k-points, light settings) to 33 s (16 k-points, spin-polarised) on 4 vCPUs (AMD EPYC), summing to 65 s.", "r²SCAN single point, 9 runs (spin-polarised, light settings): from 9 s to 67 s (both of those: 16 atoms, 75 k-points) on 16 vCPUs (AMD EPYC), summing to 5.0 min.", "r²SCAN relaxation, 9 runs (16 atoms): from 13 s (147 k-points, 2 steps) to 2.2 min (75 k-points, spin-polarised, 6 steps) on 16 vCPUs (AMD EPYC), summing to 9.2 min.", "r²SCAN single point with band energies (16 atoms, 128 k-points, bands at 80 k-points, spin-polarised): 2.0 min on 16 vCPUs (AMD EPYC).", "r²SCAN single point with density of states (16 atoms, 32 k-points, 256-point k-mesh for the density of states, spin-polarised): 68 s on 16 vCPUs (AMD EPYC).", "r²SCAN+SOC single point with density of states (16 atoms, 32 k-points, 256-point k-mesh for the density of states): 3.0 min on 16 vCPUs (AMD EPYC).", "Together these used 5.5 vCPU-hours."]}}